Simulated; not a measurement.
{"material": "amorphous Sc₀.₈Si₀.₂O₁.₆ on GaN", "family": "amorphous insulators on GaN and silicon carbide", "design": {"channel": "GaN", "host": "Sc", "guest": "Si", "share": 0.2, "nitrogen": 0}, "what": "one cell of amorphous Sc₀.₈Si₀.₂O₁.₆", "formula": "Sc32O64Si8", "method": "Quenched from the melt with the learned potential PET-MAD, which also gave the vibrations, and relaxed with its cell in r²SCAN (our DFT code). The gap with vibrations is from one snapshot, so its difference from the gap at rest is noisy. A gap is at Γ. It passes over one filled level for every 20 anions, and up to as many empty ones that are spread over fewer than ten atoms. Our DFT code is version 0.2.0, and VASP is version 6.6.1, in our patched build r10. PET-MAD gives forces in two ways, as the gradient of its energy and by a quicker direct prediction, which needn't agree with it. This cell was quenched with the gradient, and the glasses in the method's own check against measurements with the direct forces. The optical permittivity is from r²SCAN in VASP.", "check_against_measurements": {"summary": "Barriers for holes were compared with 18 photoemission values from three groups, mostly of simple oxides on GaN. A change of insulator within one group's values was 0.63 eV off, against 1.03 eV for predicting no change, but among the metal oxides alone it was hardly better than predicting no change. Barriers for electrons failed the same check (1.6 eV off, no better than no change), and oxynitrides, the interface's own dipole and the other properties are unchecked.", "properties": {"barrier for holes": {"bar": "missed, with an error in a change of 0.63 eV, where 0.5 was allowed and predicting no change gives 1.03", "least_change_taken_as_resolved": "0.65 eV"}}, "failed": {"barrier for electrons": "an error in a change of 1.63 eV, against a bar of 0.50 and 1.60 for predicting no change"}}, "known_limit": "Against 12 measured cases on GaN and SiC, ten of this method's conduction edges were within about 0.8 eV, as often high as low. MgO's was about 3 eV too low, and that of an oxide of Al and Ti 1.5 eV too high. So a change in the barrier for electrons between insulators was no better than predicting none.", "caveats": ["By our own rule, a cell is partly crystallised if its cations' strongest Bragg peak is over half a perfect crystal's. Glassy ones have 0.15 to 0.4 of it, and some lie between.", "The hybrid's gaps of these glasses can miss those of real films by about 2 eV either way. Silica's is 9.9 eV against a measured 8.9 (Afanas'ev and Stesmans, 2000), and MgO's barriers on GaN are 2.3 eV for holes and 0.1 for electrons, against a measured 1.2 and 2.8 (Supardan and colleagues, 2019)."], "quench_ps": 13.8, "partly_crystallised": false, "density_g_cm3": 3.37, "optical_permittivity_zz": 3.663, "gap_ev": {"r2scan": 4.673, "hse06": 5.837, "dielectric_dependent_pbe0": 6.813, "dielectric_dependent_pbe0_with_vibrations": 6.534}, "cations": {"Sc": {"anions_around": 5.719, "median_bond_angstrom": 2.09}, "Si": {"anions_around": 4.0, "median_bond_angstrom": 1.635}}, "largest_force_left_ev_angstrom": 0.033, "structure_from_learned_potential": {"lattice_angstrom": [[10.949, 0.0, 0.0], [0.0, 10.949, 0.0], [0.0, 0.0, 10.949]], "sites_fractional": [["Sc", 0.3413, 0.6051, 0.5287], ["Sc", 0.3516, 0.3335, 0.436], ["O", 0.563, 0.8663, 0.1668], ["Si", 0.8549, 0.9748, 0.0953], ["O", 0.2821, 0.5046, 0.3707], ["O", 0.7143, 0.7259, 0.3287], ["O", 0.9717, 0.2778, 0.0343], ["Sc", 0.0747, 0.789, 0.5098], ["O", 0.081, 0.0348, 0.7659], ["Si", 0.5113, 0.2381, 0.2576], ["Sc", 0.7424, 0.0526, 0.8809], ["O", 0.9963, 0.9965, 0.0429], ["Si", 0.1708, 0.4106, 0.7396], ["Sc", 0.7837, 0.8892, 0.3973], ["Sc", 0.0289, 0.6564, 0.8346], ["Sc", 0.4105, 0.5917, 0.8595], ["O", 0.9183, 0.2597, 0.2718], ["O", 0.1614, 0.633, 0.529], ["O", 0.8983, 0.6672, 0.5023], ["O", 0.9232, 0.5432, 0.9622], ["O", 0.4185, 0.9265, 0.3325], ["Sc", 0.5951, 0.4673, 0.0768], ["Sc", 0.882, 0.2703, 0.4465], ["O", 0.4107, 0.7415, 0.9796], ["Sc", 0.6144, 0.1446, 0.56], ["O", 0.0298, 0.1557, 0.51], ["O", 0.3157, 0.9778, 0.8647], ["Sc", 0.3558, 0.9737, 0.4948], ["Si", 0.5349, 0.9793, 0.2596], ["O", 0.187, 0.4094, 0.1149], ["O", 0.0964, 0.8011, 0.318], ["O", 0.8237, 0.9594, 0.7528], ["O", 0.512, 0.5749, 0.2098], ["O", 0.7798, 0.1021, 0.0717], ["Sc", 0.111, 0.4733, 0.4557], ["O", 0.2811, 0.1451, 0.4803], ["Sc", 0.4658, 0.0659, 0.7989], ["Sc", 0.0533, 0.1333, 0.9159], ["O", 0.0434, 0.4935, 0.7465], ["O", 0.648, 0.0076, 0.3499], ["O", 0.7885, 0.487, 0.1715], ["O", 0.893, 0.1826, 0.8213], ["Sc", 0.6413, 0.3273, 0.8066], ["Sc", 0.1864, 0.892, 0.76], ["O", 0.6507, 0.5775, 0.6245], ["O", 0.7398, 0.4451, 0.4564], ["O", 0.5596, 0.4852, 0.8575], ["Sc", 0.3424, 0.0596, 0.0272], ["O", 0.8864, 0.9393, 0.2357], ["O", 0.789, 0.4246, 0.7545], ["O", 0.1758, 0.7516, 0.9147], ["O", 0.732, 0.3489, 0.9702], ["O", 0.2684, 0.4753, 0.8331], ["Sc", 0.9332, 0.0734, 0.6556], ["O", 0.9293, 0.9171, 0.5221], ["Sc", 0.8261, 0.5826, 0.3455], ["Sc", 0.081, 0.6507, 0.2198], ["O", 0.2319, 0.3983, 0.6043], ["O", 0.5994, 0.3285, 0.6196], ["O", 0.3952, 0.6611, 0.6954], ["Sc", 0.9169, 0.3641, 0.8772], ["O", 0.5651, 0.9837, 0.9247], ["O", 0.1983, 0.1682, 0.0468], ["Sc", 0.8462, 0.8125, 0.6541], ["O", 0.2439, 0.6613, 0.1306], ["O", 0.4087, 0.2012, 0.9176], ["O", 0.2482, 0.9008, 0.0982], ["O", 0.1581, 0.3054, 0.3702], ["O", 0.4818, 0.0164, 0.6163], ["Sc", 0.6027, 0.8191, 0.9863], ["Sc", 0.5575, 0.7477, 0.629], ["Sc", 0.0858, 0.944, 0.2055], ["Si", 0.6144, 0.4553, 0.5428], ["O", 0.4154, 0.4512, 0.0294], ["O", 0.6937, 0.8416, 0.5566], ["O", 0.7038, 0.6332, 0.0154], ["O", 0.0048, 0.5263, 0.3168], ["O", 0.2221, 0.8892, 0.5756], ["O", 0.1327, 0.2935, 0.8263], ["O", 0.8589, 0.6595, 0.7574], ["O", 0.0437, 0.7834, 0.706], ["O", 0.6069, 0.7445, 0.8114], ["Sc", 0.0914, 0.2712, 0.1796], ["Sc", 0.5357, 0.726, 0.3014], ["Sc", 0.8039, 0.2773, 0.1295], ["Si", 0.8373, 0.5903, 0.0747], ["O", 0.9174, 0.6881, 0.1494], ["O", 0.7803, 0.8861, 0.0026], ["O", 0.4872, 0.1039, 0.186], ["O", 0.4797, 0.4712, 0.4849], ["O", 0.7901, 0.1485, 0.5431], ["O", 0.631, 0.1491, 0.7627], ["Sc", 0.7056, 0.5933, 0.827], ["Sc", 0.2826, 0.3338, 0.9679], ["O", 0.9667, 0.3973, 0.5384], ["O", 0.5208, 0.219, 0.4057], ["Sc", 0.3359, 0.498, 0.1908], ["Si", 0.2725, 0.7693, 0.0298], ["Sc", 0.8701, 0.5248, 0.6189], ["Si", 0.1458, 0.1656, 0.4221], ["O", 0.1315, 0.0916, 0.2931], ["O", 0.3865, 0.3164, 0.2507], ["O", 0.4575, 0.7315, 0.4696], ["O", 0.6207, 0.308, 0.1903]]}, "structure_after_r2scan": {"lattice_angstrom": [[11.013, 0.007, 0.046], [0.007, 11.097, -0.195], [0.046, -0.195, 10.838]], "sites_fractional": [["Sc", 0.345, 0.604, 0.5258], ["Sc", 0.3499, 0.332, 0.435], ["O", 0.5654, 0.8656, 0.1709], ["Si", 0.8535, 0.9773, 0.0944], ["O", 0.2843, 0.4983, 0.3718], ["O", 0.7174, 0.7261, 0.3314], ["O", 0.9709, 0.2846, 0.0334], ["Sc", 0.0757, 0.788, 0.5093], ["O", 0.0792, 0.0372, 0.7655], ["Si", 0.5098, 0.236, 0.254], ["Sc", 0.7377, 0.0561, 0.8811], ["O", 0.9946, 0.9962, 0.042], ["Si", 0.1737, 0.412, 0.7397], ["Sc", 0.7811, 0.8913, 0.4012], ["Sc", 0.0264, 0.661, 0.8343], ["Sc", 0.4168, 0.5868, 0.8593], ["O", 0.9165, 0.2632, 0.2719], ["O", 0.1657, 0.6361, 0.5258], ["O", 0.9016, 0.6668, 0.5031], ["O", 0.919, 0.548, 0.9605], ["O", 0.4145, 0.9256, 0.3369], ["Sc", 0.5949, 0.4621, 0.074], ["Sc", 0.8798, 0.2702, 0.448], ["O", 0.4104, 0.7406, 0.9802], ["Sc", 0.6128, 0.1427, 0.5527], ["O", 0.0274, 0.1604, 0.5095], ["O", 0.3161, 0.9755, 0.8653], ["Sc", 0.348, 0.9818, 0.4979], ["Si", 0.5309, 0.9778, 0.2657], ["O", 0.1874, 0.4118, 0.1153], ["O", 0.0921, 0.8011, 0.3165], ["O", 0.8259, 0.9641, 0.7549], ["O", 0.5128, 0.5716, 0.2107], ["O", 0.7832, 0.1049, 0.0708], ["Sc", 0.1111, 0.4756, 0.4558], ["O", 0.2761, 0.1494, 0.4784], ["Sc", 0.4653, 0.0673, 0.8016], ["Sc", 0.0459, 0.1354, 0.9176], ["O", 0.0517, 0.4994, 0.7487], ["O", 0.6401, 0.0068, 0.3622], ["O", 0.7887, 0.4871, 0.1709], ["O", 0.8911, 0.1881, 0.8179], ["Sc", 0.6546, 0.3273, 0.801], ["Sc", 0.1831, 0.8947, 0.7626], ["O", 0.6561, 0.5712, 0.624], ["O", 0.7417, 0.4445, 0.4492], ["O", 0.5665, 0.4818, 0.8586], ["Sc", 0.3326, 0.0598, 0.0306], ["O", 0.8815, 0.9431, 0.236], ["O", 0.7987, 0.4276, 0.7547], ["O", 0.1751, 0.7488, 0.9171], ["O", 0.7334, 0.3498, 0.9695], ["O", 0.2781, 0.4673, 0.8318], ["Sc", 0.9315, 0.075, 0.6528], ["O", 0.9284, 0.9153, 0.5232], ["Sc", 0.8303, 0.5845, 0.3434], ["Sc", 0.0813, 0.6485, 0.2164], ["O", 0.2307, 0.398, 0.6011], ["O", 0.6117, 0.3267, 0.6137], ["O", 0.4017, 0.6531, 0.6954], ["Sc", 0.9271, 0.3678, 0.8733], ["O", 0.5674, 0.9809, 0.9194], ["O", 0.1903, 0.1711, 0.0446], ["Sc", 0.8477, 0.814, 0.6572], ["O", 0.2474, 0.6616, 0.1325], ["O", 0.4031, 0.1949, 0.9262], ["O", 0.2448, 0.8994, 0.1002], ["O", 0.156, 0.3056, 0.3684], ["O", 0.4744, 0.0307, 0.6144], ["Sc", 0.6027, 0.8217, 0.9854], ["Sc", 0.563, 0.7366, 0.6297], ["Sc", 0.0799, 0.9417, 0.2064], ["Si", 0.6173, 0.4506, 0.538], ["O", 0.4169, 0.4455, 0.0285], ["O", 0.6942, 0.8389, 0.5623], ["O", 0.7019, 0.634, 0.0217], ["O", 0.0098, 0.5267, 0.314], ["O", 0.2215, 0.8893, 0.5783], ["O", 0.1274, 0.2997, 0.8249], ["O", 0.8582, 0.6625, 0.7564], ["O", 0.0422, 0.7854, 0.7079], ["O", 0.608, 0.7361, 0.8143], ["Sc", 0.0896, 0.277, 0.1795], ["Sc", 0.5408, 0.7245, 0.2993], ["Sc", 0.8041, 0.2817, 0.1282], ["Si", 0.8338, 0.5914, 0.0778], ["O", 0.9136, 0.6858, 0.1589], ["O", 0.7784, 0.8874, 0.0023], ["O", 0.4872, 0.0978, 0.1886], ["O", 0.4807, 0.4651, 0.488], ["O", 0.7895, 0.144, 0.5391], ["O", 0.6289, 0.1509, 0.7637], ["Sc", 0.7112, 0.5915, 0.8326], ["Sc", 0.2819, 0.3317, 0.967], ["O", 0.9658, 0.4016, 0.5359], ["O", 0.5183, 0.2214, 0.4035], ["Sc", 0.3382, 0.4972, 0.1915], ["Si", 0.2727, 0.7672, 0.032], ["Sc", 0.8651, 0.5276, 0.6147], ["Si", 0.1426, 0.1693, 0.4197], ["O", 0.1282, 0.0915, 0.2903], ["O", 0.3848, 0.312, 0.2456], ["O", 0.4649, 0.7235, 0.4686], ["O", 0.6184, 0.3043, 0.186]]}, "run_times": ["r²SCAN and HSE06 on the channel's crystal in our DFT code (4 atoms): 11 s on 16 vCPUs (Intel Xeon).", "melt and quench of the insulator on the channel with PET-MAD, 10 runs (294 atoms): 1,360 to 2,120 s each on 16 vCPUs (AMD EPYC).", "r²SCAN relaxation of the stack in our DFT code, 10 runs (384 atoms): 360 to 620 s each on 16 vCPUs (AMD EPYC).", "melt, quench and vibrations of the glass with PET-MAD, on its energy's gradient, 6 runs (104 atoms): 3,682 to 3,884 s each on 4 vCPUs (AMD EPYC).", "r²SCAN relaxation of the glass in our DFT code, 6 runs (104 atoms): 75 to 709 s each on 16 vCPUs (AMD EPYC, Intel Xeon).", "levels of the glass in our DFT code, once with HSE06 and twice with dielectric-dependent PBE0, 6 runs (104 atoms): 273 to 577 s each on 16 vCPUs (AMD EPYC, Intel Xeon)."]}